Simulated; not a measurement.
{"title": "Si dissolved in Nb₂N", "series": ["Guests in Nb₂N, between the sites", "Guests in Nb₂N, on the N site", "Guests in Nb₂N, on the Nb site", "Si in conducting nitrides, between the sites", "Si in conducting nitrides, on a metal's site", "Si in conducting nitrides, on a non-metal's site"], "method": "Plane-wave PAW DFT in our DFT code, in a neutral periodic cell of the ideal crystal, of fixed size, at 0 K, with no zero-point energy or spin–orbit coupling. The learned potential PET-OMat-S 1.0 proposed starting structures, and gives none of the values. r²SCAN relaxed them with quicker settings: a 2×2×2 k-mesh, a smearing of 0.2 eV, coarser grids, larger cores for a host's late metals, and plane waves that fade out around 390 eV. r²SCAN's energies are single points at those structures, on a 6×6×6 mesh (interpolated from a coarser one) with that cutoff at 510 eV and a search for lower electronic and magnetic states, and are extrapolated from a smearing of 0.1 eV to none. PBEsol, RPBE and optB86b-vdW gave single points on the coarse mesh, with spin only where r²SCAN has moments and with those structures stretched to each one's own lattice, and take r²SCAN's correction for the mesh.", "definitions": "A solution energy is that of putting one guest atom in the crystal, and is positive where that costs energy. The guest comes from diamond-cubic Si. A removed host atom goes to a reservoir at either of two limits. Each is where the host meets that pure element (body-centred cubic Nb; N₂ gas) or, if that comes first, where the other element's vacancies cost nothing. Each method has its own limits, which are named as in r²SCAN. These are outer bounds, which ignore antisites, the host's other compounds and any that the guest would form. A relaxation volume is by how much the defect would swell the crystal at a fixed shape (which the bulk modulus also assumes), from the cell's pressure. The strain energy is roughly what that swelling would take off the solution energy, and hasn't been taken off. A route's highest saddle includes the making of any vacancy, and so is its activation energy in equilibrium, along its easiest direction. Routes and sites that aren't listed aren't compared, and may be lower.", "known_errors": "These solution energies haven't been checked against measurements. Interstitials' barriers in compounds haven't been checked against measurements. In compounds, activation energies were on average 51% off the measured ones, and 9 of 10 were too high. That misses our mark for the values. In tests, a final mesh 1.6 times as dense moved 9 solution energies by 0.03 eV on average (0.9% of their size, and 0.06 eV at most). Cells of twice the size moved 15 solution energies by 0.05 eV on average (1.4% of their size, and 0.19 eV at most). VASP in our DFT code's place moved 9 solution energies by 0.01 eV on average (0.3% of their size, and 0.03 eV at most).", "host": {"name": "Nb₂N", "structure": "ε-Fe₂N type, a hexagonal metal with half its octahedral holes filled", "space_group": "P-31m (162)", "r²SCAN lattice constants, Å": [5.304, 5.304, 4.977], "r²SCAN bulk modulus, GPa": 270, "supercell": "108 sites, at least 11.72 Å from their images", "formation energy, eV per atom": {"r²SCAN": -1.05, "PBEsol": -1.07, "RPBE": -0.81, "optB86b-vdW": -1.05}, "r²SCAN mean Bader charges, e": {"Nb": 0.89, "N": -1.78}, "r²SCAN chemical potentials, in eV from the pure elements'": {"Nb-rich": {"Nb": 0.0, "N": -3.15}, "N-rich": {"Nb": -1.58, "N": 0.0}}}, "sites": {"on the Nb site": {"solution energy, eV": {"against pure Nb": {"r²SCAN": 2.81, "PBEsol": 2.51, "RPBE": 2.53, "optB86b-vdW": 2.64}, "Nb-rich": {"r²SCAN": 2.81, "PBEsol": 2.51, "RPBE": 2.53, "optB86b-vdW": 2.64}, "N-rich": {"r²SCAN": 1.23, "PBEsol": 0.9, "RPBE": 1.31, "optB86b-vdW": 1.06}}, "agreement": "r²SCAN, PBEsol, RPBE and optB86b-vdW put its value against pure Nb from 2.51 to 2.81 eV, a spread of 11% of r²SCAN's value.", "in r²SCAN": {"guest's nearest atoms' distances, Å": {"N": [1.95]}, "guest's Bader charge, e": -0.04, "guest's Bader volume, Å³": 16.2, "guest's moment, μB": 0.0, "relaxation volume, Å³": -1.1, "those distances in the perfect crystal, Å": {"N": [2.16, 2.17, 2.17]}, "guest's distance from the site, Å": 0.36, "largest move of a host atom, Å": 0.13, "strain energy of the fixed cell, eV": 0.0, "atoms around the guest (x y z from it, Å)": "N -0.83 1.43 1.03; N 1.98 -0.20 -1.63; N -0.82 -1.81 -1.63; Nb 1.00 1.37 2.18; Nb -1.69 -0.18 2.18; Nb 0.95 -1.64 2.09; Nb 0.10 2.86 -0.30; Nb -2.53 1.34 -0.30; Nb 2.73 1.31 -0.29; Nb -2.50 -1.71 -0.29; Nb 0.99 1.29 -2.76; Nb -1.61 -0.22 -2.76; Nb 2.74 -1.68 -0.34; Nb 0.09 -3.21 -0.34; Nb 1.00 -1.74 -2.76"}}, "on the N site": {"solution energy, eV": {"against pure N": {"r²SCAN": 4.6, "PBEsol": 4.82, "RPBE": 3.93, "optB86b-vdW": 4.78}, "Nb-rich": {"r²SCAN": 1.44, "PBEsol": 1.6, "RPBE": 1.49, "optB86b-vdW": 1.63}, "N-rich": {"r²SCAN": 4.6, "PBEsol": 4.82, "RPBE": 3.93, "optB86b-vdW": 4.78}}, "agreement": "r²SCAN, PBEsol, RPBE and optB86b-vdW put its value against pure N from 3.93 to 4.82 eV, a spread of 19% of r²SCAN's value.", "in r²SCAN": {"guest's nearest atoms' distances, Å": {"Nb": [2.37, 2.37, 2.37, 2.37, 2.37, 2.37]}, "guest's Bader charge, e": -1.19, "guest's Bader volume, Å³": 16.4, "guest's moment, μB": 0.0, "relaxation volume, Å³": 14.0, "those distances in the perfect crystal, Å": {"Nb": [2.17, 2.17, 2.17, 2.17, 2.17, 2.17]}, "guest's distance from the site, Å": 0.0, "largest move of a host atom, Å": 0.24, "strain energy of the fixed cell, eV": 0.11, "atoms around the guest (x y z from it, Å)": "Nb 1.08 1.60 1.38; Nb -1.93 0.13 1.38; Nb -1.08 1.60 -1.38; Nb 1.93 0.13 -1.38; Nb 0.85 -1.74 1.38; Nb -0.85 -1.74 -1.38; N -2.71 1.57 0.00; N 2.71 1.57 0.00; N 0.00 -3.13 0.00", "each Wyckoff site's energy over the lowest, with the quicker settings, eV": [["1a", 0.59], ["2d", 0.0]]}}, "added, as an interstitial": {"solution energy, eV": {"r²SCAN": 3.01, "PBEsol": 3.07, "RPBE": 2.99, "optB86b-vdW": 3.05}, "agreement": "r²SCAN, PBEsol, RPBE and optB86b-vdW put it from 2.99 to 3.07 eV, a spread of 3% of r²SCAN's value.", "in r²SCAN": {"form": "The guest is on a site of N, 0.05 Å from its centre. An atom of N (4.0 Å from the guest) lies off the sites, 2.1 Å from an atom of Nb.", "guest's nearest atoms' distances, Å": {"Nb": [2.35, 2.37, 2.37, 2.37, 2.38, 2.38]}, "guest's Bader charge, e": -1.2, "guest's Bader volume, Å³": 16.3, "guest's moment, μB": 0.0, "relaxation volume, Å³": 17.4, "atoms around the guest (x y z from it, Å)": "Nb -1.07 -1.58 -1.36; Nb 0.97 1.74 1.28; Nb -1.89 -0.09 1.42; Nb 1.10 -1.57 1.40; Nb -0.81 1.74 -1.39; Nb 1.96 -0.10 -1.35; N -2.69 -1.52 0.03; N 2.74 -1.53 0.03; N 0.05 3.16 -0.09", "strain energy of the fixed cell, eV": 0.18}}}, "compared": {"Nb-rich": {"lowest of these sites": {"r²SCAN": "N site", "PBEsol": "N site", "RPBE": "N site", "optB86b-vdW": "N site"}, "each route's highest saddle over the guest on its lowest site, eV": {"as an interstitial": {"r²SCAN": 4.15, "PBEsol": 3.83, "RPBE": 3.89, "optB86b-vdW": 3.72}, "by Nb vacancies": {"r²SCAN": 6.61, "PBEsol": 6.45, "RPBE": 5.87, "optB86b-vdW": 6.36}}, "lowest of these routes": {"r²SCAN": "as an interstitial", "PBEsol": "as an interstitial", "RPBE": "as an interstitial", "optB86b-vdW": "as an interstitial"}}, "N-rich": {"lowest of these sites": {"r²SCAN": "Nb site", "PBEsol": "Nb site", "RPBE": "Nb site", "optB86b-vdW": "Nb site"}, "each route's highest saddle over the guest on its lowest site, eV": {"as an interstitial": {"r²SCAN": 4.36, "PBEsol": 4.53, "RPBE": 4.07, "optB86b-vdW": 4.29}, "by Nb vacancies": {"r²SCAN": 3.67, "PBEsol": 3.93, "RPBE": 3.61, "optB86b-vdW": 3.78}}, "lowest of these routes": {"r²SCAN": "by Nb vacancies", "PBEsol": "by Nb vacancies", "RPBE": "by Nb vacancies", "optB86b-vdW": "by Nb vacancies"}}}, "run_times": ["r²SCAN relaxation of the perfect supercell, in our DFT code (108 atoms): 61 s on 16 vCPUs (AMD EPYC).", "r²SCAN single points at the full cutoff, on the fine mesh with a search for lower electronic states, and on the coarse mesh, in our DFT code, 4 runs (108 to 109 atoms): 679 to 819 s each on 16 vCPUs (AMD EPYC).", "single points in PBEsol, RPBE, optB86b-vdW, in our DFT code, 3 runs (108 atoms): 146 to 169 s each on 8 vCPUs (AMD EPYC).", "relaxations of a reference crystal or molecule in each functional, in our DFT code, 8 runs (1 to 9 atoms): 6 to 87 s each on 8 vCPUs (AMD EPYC).", "a search for single sites' forms with the learned potential PET-OMat-S 1.0, which only proposes structures, 2 runs (108 atoms): 67 to 72 s each on 4 vCPUs (AMD EPYC).", "r²SCAN relaxations of one site, in our DFT code, 2 runs (108 atoms): 93 to 115 s each on 8 vCPUs (AMD EPYC).", "r²SCAN single points at the full cutoff, on the fine mesh with a search for lower electronic states, and on the coarse mesh, in our DFT code, 2 runs (108 to 109 atoms): 401 to 1,090 s each on 32 vCPUs (AMD EPYC, Intel Xeon).", "a search for forms and paths with the learned potential PET-OMat-S 1.0, which only proposes structures, 2 runs (109 atoms): 1,041 to 1,366 s each on 8 vCPUs (AMD EPYC, Intel Xeon).", "a stretch of the search for the lowest path, which is many r²SCAN relaxations and elastic bands, in our DFT code, 2 runs (109 atoms): 1,510 to 2,734 s each on 16 vCPUs (AMD EPYC).", "a stretch of the search for the lowest path, which is many r²SCAN relaxations and elastic bands, in our DFT code (109 atoms): 298 s on one H100.", "r²SCAN single points at the full cutoff, on the fine mesh with a search for lower electronic states, and on the coarse mesh, in our DFT code (109 atoms): 37 s on one H100.", "single points in PBEsol, RPBE, optB86b-vdW, in our DFT code (109 atoms): 22 s on one H100.", "single points in HSE06, in our DFT code (109 atoms): 52 s on one H100."]}